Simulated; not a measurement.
{"formula": "KNpVO6", "space_group": "C2", "property": "effective masses", "method": {"name": "r²SCAN without spin–orbit coupling or phonons, as the bare bands' conductivity masses, averaged over each edge's carriers at 300 K", "program": "The DFT code and BoltzTraP2 26.3.1"}, "notes": ["A carrier's mass is the harmonic mean over directions.", "The distance to the next band is the least at one k-point, among the states within 0.1 eV of the edge.", "A density-of-states mass is that of one band with both spins which would hold as many carriers.", "The moments are held in their order, which a real crystal may have lost at 300 K. Another order, even of nearly the same energy, can halve or double a heavy mass.", "Values are capped at 50 mₑ. A heavier mass is only rough, and the interpolation's noise can make it far too light.", "In reality an actinide's 5f bands are much changed by spin–orbit coupling and by correlation, which are left out, so the figures for any edge that is made of them are only a rough guide.", "Coordinates of k are in the reciprocal axes of the conventional cell.", "The remaining notes are on the crystal's structure and ground state.", "A partly filled 5f shell has several states in r²SCAN, and a calculation can end in one that is up to 0.1 eV per atom above the lowest, with another gap and another ranking of the magnetic orders.", "The ground state's moments on neptunium are the spins alone, without the orbital moments that spin–orbit coupling brings. The real moments on neptunium, and their order, may be quite different, or they may vanish.", "r²SCAN puts the filled 5f levels of neptunium too high and the empty ones too low, so the real gap may be much wider than r²SCAN's, as it was by 1.5 to 2 eV in our tests of three dioxides.", "With spin–orbit coupling a gap in r²SCAN is usually too narrow, so it needn't be nearer the real one than the gap without.", "r²SCAN can choose the wrong magnetic order, or give one to a crystal that really has none."], "caution": "Some of these results are doubtful; see the notes after them.", "structure": {"cell": {"a": 4.969, "b": 11.104, "c": 5.715, "beta": 96.64}, "sites": [["K", "2a", 0, 0, 0], ["Np", "2b", 0, 0.6973, 0.5], ["V", "2b", 0, 0.4177, 0.5], ["O", "4c", 0.1407, 0.5204, 0.3301], ["O", "4c", 0.2396, 0.8389, 0.3402], ["O", "4c", 0.2389, 0.1969, 0.2592]], "relaxed_in": "r²SCAN", "starting_structure": "a calculated one from the Alexandria database"}, "values": {"electron_mass_mₑ": 6.0, "electron_masses_by_direction_mₑ": {"along a": 3.8, "along b": 4.2, "normal to the ab plane": "over 50"}, "electron_density_of_states_mass_mₑ": 5.3, "effective_density_of_conduction_states_at_300_K_per_cm3": 3.1e+20, "conduction_bottom_at": "Γ", "distance_to_the_next_conduction_band_of_its_spin_eV": 0.23, "distance_to_the_conduction_bottom_of_the_other_spin_eV": 0.42, "hole_mass_mₑ": "over 50", "hole_masses_by_direction_mₑ": {"at 3° from a": "over 50", "along b": "over 50", "at 3° from the normal to the ab plane": "over 50"}, "hole_density_of_states_mass_mₑ": 24, "effective_density_of_valence_states_at_300_K_per_cm3": 2.9e+21, "valence_top_at": "zone-boundary point k = (0, 1, 0)", "distance_to_the_next_valence_band_of_its_spin_eV": 1.16, "distance_to_the_valence_top_of_the_other_spin_eV": 0.88}, "ground_state": {"method": "r²SCAN", "program": "dft", "energy_above_hull_meV_per_atom": 7, "magnetic_order": "ferromagnetic", "kind_of_order_is_decided_in_this_method": false}, "notes_on_the_results": {"notes": ["Electrons, whose edge lies at Γ: 3.77 mₑ along a, 4.22 along b and 2100 normal to the ab plane, with a harmonic mean of 5.97. Their density-of-states mass, that of one band with both spins which would hold as many carriers as all their valleys do, is 5.33 mₑ. At the edge's own wavevector, the next band of its spin lies 0.39 eV higher. Among the states within 0.1 eV of the edge, that vertical distance falls to about 0.23 eV. The other spin's edge lies about 0.42 eV higher.", "Holes, whose edge lies at the zone-boundary point k = (0, 1, 0): 170 mₑ at 3° from a, 400 along b and 480 at 3° from the normal to the ab plane, with a harmonic mean of 280. Their density-of-states mass, that of one band with both spins which would hold as many carriers as all their valleys do, is 23.7 mₑ. At the edge's own wavevector, the next band of its spin lies 1.16 eV lower. Among the states within 0.1 eV of the edge, that vertical distance is no smaller. The other spin's edge lies about 0.88 eV lower.", "HSE06 puts the valence top at Γ, so the holes' masses may differ from these.", "The gap of these bands, 1.23 eV, is well under HSE06's, 3.64, so their edges may be other states than the real ones, or have other shapes.", "The remaining notes are on the crystal's structure and ground state.", "The magnetic order is undecided, since the lowest states are too close to rank with confidence.", "The gap depends on the order: in r²SCAN and on the same k-points, another state, with opposed spins and no net moment, has a gap that is 0.10 eV wider."], "on_the_method": {"known_error": "We have no test on magnets or on bands as narrow as its electrons' and holes', whose masses depend strongly on the functional, and whose real carriers often hop as small polarons."}}, "run_times": {"this_property": ["r²SCAN single point with band energies, 4 runs (9 atoms, 240 k-points, spin-polarised): from 66 s (bands at 190 k-points) to 78 s (bands at 110 k-points) on 16 vCPUs (Intel Xeon), summing to 4.7 min.", "BoltzTraP2, band interpolation and Boltzmann transport (9 atoms, 4 bands, 260 irreducible k-points): 5 s on 4 vCPUs (Intel Xeon).", "Together these used 75 vCPU-minutes."]}}